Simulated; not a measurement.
{"material": "monolayer PbI₂ on Ta(110)", "family": "contacts to monolayer semiconductors", "design": {"channel": "PbI2", "contact": "Ta", "face": null}, "system": "monolayer PbI₂ on Ta(110)", "channel": "PbI₂", "contact": "Ta", "contact_structure": "bcc", "contact_face": "(110)", "method": "One unstrained sheet on a slab of the contact, relaxed in r²SCAN+rVV10 by our DFT code, with 0.1 eV of Gaussian smearing, from a structure that the learned potential PET-MAD had chosen and relaxed. The Fermi level and the electrostatic potential are from r²SCAN+rVV10 single points in our DFT code. The work of separation is from r²SCAN+rVV10 single points on the whole and its two parts, in our DFT code. The free sheet's HSE06 band edges, from our DFT code, with spin–orbit shifts from HSE06 runs with and without the coupling in our DFT code, are placed by the electrostatic potential at the sheet's innermost atoms. The values are the cells' weighted mean. The check against measurements used spin–orbit shifts from r²SCAN+rVV10 in VASP, and wasn't repeated with the shifts that are used here.", "check_against_measurements": {"summary": "Against published spectra of 18 monolayers on clean conductors (such as those of Bruix et al.), hole barriers were 0.20 eV off (root mean square, and 0.64 at worst), and the change from one channel to another 0.13 eV off, while three monolayer transistors' electron barriers (Xing et al. and Liu et al.) were 0.16 to 0.63 eV under the calculated ones. The change from one contact to another is much less sure: in those spectra it was 0.23 eV off, no better than predicting no change (0.20), and in devices, mostly of thicker flakes that were calculated as one sheet, it was 0.34 eV off against 0.42, a gain that rests on one laboratory's series, with only 5 of 14 large calculated changes measured at half their size or more. One more measured contact gave no result, as its relaxation didn't settle. A later comparison, with one spectrum each of MoSSe, WSSe, PtTe₂, phosphorene, arsenene and PbI₂ (such as that of Sakano et al.), was worse: their hole barriers were 0.38 eV off (0.73 for phosphorene), and a change of channel 0.41 eV, against 0.73 for predicting none. Beyond those, only the dichalcogenides of Mo and W, PtSe₂, InSe and GaSe were compared. The other properties, the metallic compounds and most of the other contacts weren't.", "properties": {"electron barrier": {"bar": "missed, with an error of 0.23 eV in a change of contact in spectra, against 0.20 for predicting no change, though it met the bar in devices and, over all the spectra, for a change of channel", "least_change_taken_as_resolved": "0.45 eV"}, "hole barrier": {"bar": "missed, with an error of 0.23 eV in a change of contact in spectra, against 0.20 for predicting no change, though it met the bar in devices and, over all the spectra, for a change of channel", "least_change_taken_as_resolved": "0.45 eV"}}, "failed": {"a barrier's change between two contacts, against spectra": "an error in a change of 0.23 eV, against a bar of 0.40 and 0.20 for predicting no change, though it beat that against devices"}}, "limits": "This is an ideal, clean and static contact to an undoped sheet, unlike a metal that is evaporated straight onto one. The free sheet's edges are moved rigidly, which leaves out the contact's screening of the gap and the mixing of their states. Barriers read from transistors can be far lower. Only pure Fe, Co and Ni have spin, and no charge density wave is looked for, though a contact's free top layer can relax into one. The sheet can shift one thin slab's work function by up to about 0.3 eV.", "caution": "Some of these results are doubtful; see the notes after them.", "definitions": "The electron barrier is the sheet's conduction edge less the Fermi level, and the hole barrier the Fermi level less its valence edge. The spacing is between the two facing planes of atoms. The work of separation parts the two without letting either relax.", "free_sheet": {"structure": "1T", "lattice_A": [4.556, 4.556], "ionisation_energy_eV": 6.732, "electron_affinity_eV": 4.278}, "values": {"electron_barrier_eV": 0.833, "hole_barrier_eV": 1.621, "work_function_of_slab_underside_eV": 4.931, "vacuum_level_change_on_adding_sheet_eV": -0.551, "rigid_work_of_separation_J_per_m2": 2.236, "spacing_between_outer_planes_A": 2.333}, "cells": [{"contact_thickness": "4 planes", "contact_strains": [0.0261, -0.0226], "area_A2": 53.92, "weight": 0.5, "values": {"electron_barrier_eV": 0.532, "hole_barrier_eV": 1.922, "work_function_of_slab_underside_eV": 4.933, "vacuum_level_change_on_adding_sheet_eV": -0.658, "rigid_work_of_separation_J_per_m2": 2.098, "spacing_between_outer_planes_A": 2.366}, "largest_force_eV_per_A": 0.016, "structure_from_learned_potential": {"cell_A": [[4.556, 0.0, 0.0], [-2.278, 11.836, 0.0], [0.0, 0.0, 28.752]], "symbols": ["I", "Pb", "I", "I", "Pb", "I", "I", "Pb", "I", "Ta", "Ta", "Ta", "Ta", "Ta", "Ta", "Ta", "Ta", "Ta", "Ta", "Ta", "Ta", "Ta", "Ta", "Ta", "Ta", "Ta", "Ta", "Ta", "Ta", "Ta", "Ta", "Ta", "Ta", "Ta", "Ta", "Ta", "Ta"], "positions_A": [[5.74, -0.622, 21.752], [3.528, 2.584, 19.498], [4.792, 1.487, 16.168], [5.778, 3.558, 21.697], [5.931, 5.165, 19.081], [8.297, 5.109, 16.189], [3.576, 7.207, 19.845], [5.74, 11.286, 19.712], [5.152, 8.619, 16.175], [0.016, -0.054, 13.781], [2.28, 1.681, 13.844], [-0.002, 3.393, 13.942], [2.23, 5.077, 13.755], [-0.0, 6.78, 13.95], [2.302, 8.474, 13.814], [0.013, 10.172, 13.817], [2.278, 10.145, 11.59], [2.278, 0.0, 11.59], [0.0, 1.691, 11.59], [2.278, 3.382, 11.59], [0.0, 5.073, 11.59], [2.278, 6.764, 11.59], [0.0, 8.454, 11.59], [2.278, 8.454, 9.2], [0.0, 10.145, 9.2], [4.556, 0.0, 9.2], [2.278, 1.691, 9.2], [0.0, 3.382, 9.2], [2.278, 5.073, 9.2], [0.0, 6.764, 9.2], [2.278, 6.764, 7.0], [0.0, 8.454, 7.0], [2.278, 10.145, 7.0], [2.278, 0.0, 7.0], [0.0, 1.691, 7.0], [2.278, 3.382, 7.0], [0.0, 5.073, 7.0]]}, "structure_after_dft": {"cell_A": [[4.556, 0.0, 0.0], [-2.278, 11.836, 0.0], [0.0, 0.0, 28.752]], "symbols": ["I", "Pb", "I", "I", "Pb", "I", "I", "Pb", "I", "Ta", "Ta", "Ta", "Ta", "Ta", "Ta", "Ta", "Ta", "Ta", "Ta", "Ta", "Ta", "Ta", "Ta", "Ta", "Ta", "Ta", "Ta", "Ta", "Ta", "Ta", "Ta", "Ta", "Ta", "Ta", "Ta", "Ta", "Ta"], "positions_A": [[5.736, -1.084, 20.77], [3.197, 2.298, 18.961], [5.348, 1.501, 16.395], [5.445, 2.912, 21.169], [5.988, 5.061, 18.949], [8.33, 5.02, 16.232], [3.54, 6.769, 20.196], [5.735, 11.026, 18.747], [4.669, 8.594, 16.18], [-0.002, -0.021, 13.887], [2.308, 1.671, 13.846], [0.007, 3.351, 14.017], [2.21, 5.052, 13.818], [-0.008, 6.737, 13.96], [2.267, 8.466, 13.933], [0.029, 10.214, 13.857], [2.278, 10.145, 11.652], [2.278, 0.0, 11.652], [0.0, 1.691, 11.652], [2.278, 3.382, 11.652], [0.0, 5.073, 11.652], [2.278, 6.764, 11.652], [0.0, 8.454, 11.652], [2.278, 8.454, 9.331], [0.0, 10.145, 9.331], [4.556, 0.0, 9.331], [2.278, 1.691, 9.331], [0.0, 3.382, 9.331], [2.278, 5.073, 9.331], [0.0, 6.764, 9.331], [2.278, 6.764, 7.121], [0.0, 8.454, 7.121], [2.278, 10.145, 7.121], [2.278, 0.0, 7.121], [0.0, 1.691, 7.121], [2.278, 3.382, 7.121], [0.0, 5.073, 7.121]]}}, {"contact_thickness": "5 planes", "contact_strains": [0.0261, -0.0226], "area_A2": 53.92, "weight": 0.5, "values": {"electron_barrier_eV": 1.135, "hole_barrier_eV": 1.319, "work_function_of_slab_underside_eV": 4.929, "vacuum_level_change_on_adding_sheet_eV": -0.445, "rigid_work_of_separation_J_per_m2": 2.373, "spacing_between_outer_planes_A": 2.3}, "largest_force_eV_per_A": 0.053, "structure_from_learned_potential": {"cell_A": [[4.556, 0.0, 0.0], [-2.278, 11.836, 0.0], [0.0, 0.0, 32.055]], "symbols": ["I", "Pb", "I", "I", "Pb", "I", "I", "Pb", "I", "Ta", "Ta", "Ta", "Ta", "Ta", "Ta", "Ta", "Ta", "Ta", "Ta", "Ta", "Ta", "Ta", "Ta", "Ta", "Ta", "Ta", "Ta", "Ta", "Ta", "Ta", "Ta", "Ta", "Ta", "Ta", "Ta", "Ta", "Ta", "Ta", "Ta", "Ta", "Ta", "Ta", "Ta", "Ta"], "positions_A": [[4.02, 5.661, 21.928], [3.92, 8.763, 19.354], [6.111, 6.61, 18.533], [6.248, 10.155, 21.142], [6.241, 14.338, 22.005], [8.478, 11.941, 18.5], [1.736, 14.134, 25.055], [3.991, 16.004, 23.774], [5.472, 15.192, 18.525], [-0.014, -0.025, 16.187], [2.321, 1.702, 16.26], [0.083, 3.39, 16.093], [2.316, 5.055, 16.269], [-0.016, 6.771, 16.109], [2.258, 8.469, 16.276], [-0.039, 10.094, 16.273], [2.278, 10.145, 13.95], [2.278, 0.0, 13.95], [0.0, 1.691, 13.95], [2.278, 3.382, 13.95], [0.0, 5.073, 13.95], [2.278, 6.764, 13.95], [0.0, 8.454, 13.95], [2.278, 8.454, 11.585], [0.0, 10.145, 11.585], [4.556, 0.0, 11.585], [2.278, 1.691, 11.585], [0.0, 3.382, 11.585], [2.278, 5.073, 11.585], [0.0, 6.764, 11.585], [2.278, 6.764, 9.2], [0.0, 8.454, 9.2], [2.278, 10.145, 9.2], [2.278, 0.0, 9.2], [0.0, 1.691, 9.2], [2.278, 3.382, 9.2], [0.0, 5.073, 9.2], [2.278, 5.073, 7.0], [0.0, 6.764, 7.0], [2.278, 8.454, 7.0], [0.0, 10.145, 7.0], [4.556, 0.0, 7.0], [2.278, 1.691, 7.0], [0.0, 3.382, 7.0]]}, "structure_after_dft": {"cell_A": [[4.556, 0.0, 0.0], [-2.278, 11.836, 0.0], [0.0, 0.0, 32.055]], "symbols": ["I", "Pb", "I", "I", "Pb", "I", "I", "Pb", "I", "Ta", "Ta", "Ta", "Ta", "Ta", "Ta", "Ta", "Ta", "Ta", "Ta", "Ta", "Ta", "Ta", "Ta", "Ta", "Ta", "Ta", "Ta", "Ta", "Ta", "Ta", "Ta", "Ta", "Ta", "Ta", "Ta", "Ta", "Ta", "Ta", "Ta", "Ta", "Ta", "Ta", "Ta", "Ta"], "positions_A": [[5.184, 4.676, 21.88], [3.684, 8.844, 19.048], [5.986, 6.631, 18.579], [6.23, 10.079, 21.408], [7.011, 13.06, 21.432], [9.252, 11.837, 18.46], [2.922, 12.786, 24.449], [5.138, 14.827, 23.346], [5.357, 15.279, 18.549], [0.027, -0.006, 16.265], [2.291, 1.745, 16.254], [0.066, 3.389, 16.157], [2.288, 5.072, 16.292], [-0.049, 6.784, 16.163], [2.259, 8.447, 16.268], [-0.047, 10.084, 16.21], [2.278, 10.145, 13.939], [2.278, 0.0, 13.939], [0.0, 1.691, 13.939], [2.278, 3.382, 13.939], [0.0, 5.073, 13.939], [2.278, 6.764, 13.939], [0.0, 8.454, 13.939], [2.278, 8.454, 11.631], [0.0, 10.145, 11.631], [4.556, 0.0, 11.631], [2.278, 1.691, 11.631], [0.0, 3.382, 11.631], [2.278, 5.073, 11.631], [0.0, 6.764, 11.631], [2.278, 6.764, 9.303], [0.0, 8.454, 9.303], [2.278, 10.145, 9.303], [2.278, 0.0, 9.303], [0.0, 1.691, 9.303], [2.278, 3.382, 9.303], [0.0, 5.073, 9.303], [2.278, 5.073, 7.084], [0.0, 6.764, 7.084], [2.278, 8.454, 7.084], [0.0, 10.145, 7.084], [4.556, 0.0, 7.084], [2.278, 1.691, 7.084], [0.0, 3.382, 7.084]]}}], "notes_on_the_results": {"notes": ["the two cells' barriers differ by over 0.5 eV, so their mean is neither one's", "a bond in the sheet has changed by over 10%, so the barriers only say where the free sheet's edges would lie"]}, "run_times": ["starting structure from the learned potential PET-MAD, 2 runs (37 to 44 atoms): 73 to 90 s each on 16 vCPUs (AMD EPYC).", "r²SCAN+rVV10 relaxation in our DFT code, 2 runs (37 to 44 atoms): 527 to 1,498 s each on 16 vCPUs (AMD EPYC, Intel Xeon).", "r²SCAN+rVV10 single point in our DFT code, 2 runs (37 to 44 atoms): 91 to 160 s each on 16 vCPUs (AMD EPYC).", "r²SCAN+rVV10 single points on the whole and its two parts in our DFT code, 2 runs (37 to 44 atoms): 106 to 216 s each on 16 vCPUs (AMD EPYC).", "HSE06 run on the free sheet of PbI₂ for its spin–orbit shifts, without the coupling, started from r²SCAN, in our DFT code (3 atoms): 760 s on 16 vCPUs (Intel Xeon).", "HSE06 run on the free sheet of PbI₂ for its spin–orbit shifts, with the coupling, started from r²SCAN, in our DFT code (3 atoms): 3,174 s on 16 vCPUs (Intel Xeon)."]}